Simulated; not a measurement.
{"formula": "La2ZnMoO6", "space_group": "P-1", "property": "refractive index and optical absorption", "method": {"name": "r²SCAN+U by independent particles, moved to HSE06's gap, without excitons, local fields, phonons or spin–orbit coupling", "program": "dft", "known_error": "We have no test on magnets, and in our tests on 54 other crystals with direct gaps over 1.2 eV, it missed the refractive index measured below the gap by 3% on average."}, "notes": ["In a magnet one shift for all transitions is crude, and those within an ion's own shell, which colour many such crystals, are missing. r²SCAN+U misplaces the f levels of La, so the transitions from or to them are unreliable.", "The onsets share the error of HSE06's gap. In our one test on a magnet of a 4d or 5d metal HSE06's gap was about 2 eV wider than the measured one, and in 44 magnetic insulators of 3d metals it missed by 0.7 eV on average.", "The remaining notes are on the crystal's structure and ground state.", "The gap in r²SCAN+U may be too narrow, but a U on Mo or W can also open a gap in a crystal that is really a metal.", "r²SCAN+U can choose the wrong magnetic order, or give one to a crystal that really has none."], "caution": "Some of these results are doubtful; see the notes after them.", "values": {"refractive_index_at_long_wavelengths": 2.26, "electronic_permittivity": 5.11, "refractive_index_at_589_nm": 2.28, "refractive_index_at_589_nm_by_polarisation": {"at 59° from b": 2.24, "at 40° from a": 2.27, "at 11° from c": 2.34}, "birefringence_at_long_wavelengths": 0.103, "birefringence_at_589_nm": 0.107, "abbe_number": null, "onset_of_direct_absorption_at_1_per_μm_eV": 1.94, "onset_above_band_gap_eV": 0.07, "onset_of_direct_absorption_at_10_per_μm_eV": 3.97, "direct_absorption_at_589_nm_per_μm": 1.6, "efficiency_of_an_ideal_solar_cell_0.5_μm_thick_by_direct_absorption_percent": 9.6}, "structure": {"cell": {"a": 5.607, "b": 5.625, "c": 5.632, "alpha": 61.05, "beta": 61.48, "gamma": 60.42}, "sites": [["La", "2i", 0.2479, 0.2626, 0.2338], ["Zn", "1a", 0, 0, 0], ["Mo", "1h", 0.5, 0.5, 0.5], ["O", "2i", 0.1852, 0.3127, 0.8015], ["O", "2i", 0.2531, 0.8403, 0.6439], ["O", "2i", 0.3212, 0.6967, 0.1882]], "relaxed_in": "r²SCAN+U (U = 2.7 eV on Mo)", "starting_structure": "a calculated one from the Alexandria database"}, "ground_state": {"method": "r²SCAN+U", "program": "dft", "energy_above_hull_meV_per_atom": 27, "magnetic_order": "antiferromagnetic"}, "notes_on_the_results": {"notes": ["Every transition is moved up by 0.22 eV, which makes the least direct gap 1.93 eV, as in HSE06. The band gap in HSE06 is 1.87 eV, and without phonons nothing is absorbed between the two.", "The transition across r²SCAN+U's least direct gap is forbidden or nearly so: its Kane energy 2|p|²/m is under 0.01 eV. No transition at that point up to 3.0 eV higher has a mean Kane energy of 1 eV.", "Some polarisation reaches 1 per μm at 1.93 eV, and each has done so by 2.87 eV. But they don't all reach it at once until 3.45 eV.", "Up to 9 eV, the mean ε₂, smoothed by 0.1 eV, has peaks of 0.37 at 2.0 eV and 6.4 at 7.7 eV.", "Light of 589 nm lies above the direct gap, so the index there is the real part of a complex one, which we haven't tested and which can change fast with the wavelength. The mean index doesn't rise from 656 nm to 486, where it is 2.39 and 2.38, so it has no Abbe number.", "Sunlight (AM1.5G) offers 17.7 mA/cm² above the band gap of 1.87 eV, of which a film 500 nm thick on a mirror, with no reflection at its front, absorbs 6.7 by direct transitions. With only the radiative loss of a perfect absorber with that gap, a film's efficiency would be 9.6%.", "HSE06 can hold up moments and open a false gap in a compound of a 4d or 5d metal that is really a metal, as many ruthenates and molybdates are."]}, "run_times": {"this_property": ["HSE06 single point with band energies, 2 runs (20 atoms, 32 k-points, bands at 4 k-points, spin-polarised): 70 to 71 s each on 16 vCPUs (AMD EPYC).", "PBEsol+U single point, 2 runs (20 atoms, 12 k-points, spin-polarised): 11 to 12 s each on 4 vCPUs (AMD EPYC).", "PBEsol+U search for the lowest filling of the orbitals (20 atoms, 12 k-points, spin-polarised, light settings): 67 s on 4 vCPUs (AMD EPYC).", "r²SCAN+U single point with independent-particle optics (20 atoms, 180 k-points, 199 bands, k·p interpolation between the k-points, spin-polarised): 2.6 min on 16 vCPUs (AMD EPYC).", "r²SCAN+U single point with independent-particle optics (20 atoms, 180 k-points, 1 k-point for the optics, 87 empty bands, spin-polarised): 1.8 min on 16 vCPUs (AMD EPYC).", "Together these used 1.9 vCPU-hours."]}}